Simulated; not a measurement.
{"formula": "Mg2PdAl6", "space_group": "P-3m1", "property": "plasma frequency and Fermi velocity", "method": {"name": "r²SCAN", "program": "The DFT code and BoltzTraP2 26.3.1", "known_error": "In our tests on 28 metals, its plasma frequencies missed the measured ones by 13% in the median and were mostly too high, most of all in the magnets Fe and FeSn, at 1.7 and 2.6 times the measured."}, "notes": ["BoltzTraP2 interpolated the bands from 1124 irreducible k-points. The sums over the Fermi surface are at 300 K, without spin–orbit coupling. The plasma frequency is Drude's, unscreened. All electrons are taken to have one mean free path λ, which isn't calculated. Correlations that make electrons heavier are left out."], "structure": {"cell": {"a": 5.44, "c": 6.265}, "sites": [["Mg", "2d", "1/3", "2/3", 0.091], ["Pd", "1a", 0, 0, 0], ["Al", "6i", 0.1685, 0.8315, 0.6742]], "relaxed_in": "r²SCAN", "starting_structure": "a calculated one from the Alexandria database"}, "values": {"plasma_frequency_eV": 5.66, "rms_fermi_velocity_1e5_m_per_s": 8.21, "resistivity_times_mean_free_path_1e-16_ohm_m2": 13.2, "lowest_plasma_frequency_eV": 5.11, "highest_plasma_frequency_eV": 5.91, "resistivity_times_mean_free_path_along_best_axis_1e-16_ohm_m2": 12.4, "resistivity_times_mean_free_path_along_worst_axis_1e-16_ohm_m2": 15.5}, "ground_state": {"method": "r²SCAN", "program": "dft", "energy_above_hull_meV_per_atom": 88, "magnetic_order": "none"}, "notes_on_the_results": {"notes": ["The plasma frequency is 5.91 eV in the ab plane and 5.11 along c, with a root mean square of 5.66. On their own k-mesh, these sums have 0.32 states per eV and atom at the Fermi level.", "The resistivity times λ is 12.4 × 10⁻¹⁶ Ω m² in the ab plane and 15.5 along c, with a harmonic mean of 13.2."]}, "run_times": {"this_property": ["r²SCAN single point with band energies (9 atoms, 7×7×7 k-mesh, bands at 62 k-points): 10 s on 4 vCPUs (AMD EPYC).", "r²SCAN single point with band energies, 6 runs (9 atoms, 7×7×7 k-mesh): from 6 s (bands at 165 k-points) to 13 s (bands at 1,124 k-points) on 16 vCPUs (AMD EPYC), summing to 47 s.", "BoltzTraP2, band interpolation and Boltzmann transport, 4 runs (9 atoms, 6 bands): from 9 s (62 irreducible k-points) to 19 s (1,124 irreducible k-points) on 4 vCPUs (AMD EPYC), summing to 54 s.", "Together these used 17 vCPU-minutes."]}}